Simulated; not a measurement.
{"formula": "Co0.492Rh0.508", "space_group": "Fm-3m", "property": "random alloy", "of": {"alloy": "Co1-xRhx", "x": 0.508}, "method": {"name": "r²SCAN on a special quasirandom cell of 63 atoms, at 0 K and without the entropy of mixing", "program": "The DFT code, and icet 4.0 for the arrangement", "known_error": "In our tests on eight alloys of two metals, the mixing energy missed the measured or fitted one by 17 meV per atom on average, and by 48 in Cu–Au; but only one of those (Fe–V) had Cr, Fe or Co, and in other tests the formation energies of several compounds of these metals were 100 to 200 meV per atom off."}, "notes": ["The cell's spins were started in the ferromagnetic order that was found for Co. No other start was tried, so a lower state may exist, and a real alloy's spins may be disordered. The mixing energy is taken from each end member's own lowest state, which for Rh has no moments.", "In our tests on metals, r²SCAN made strong magnets' moments 14% too large on average, and gave moments to many that have no magnetic order, which can also shift a mixing energy.", "Spin–orbit coupling is left out, though it is strong on Rh, and can change or remove the moments, and with them the order and any gap.", "The distances are means over each shared site's 12 nearest atoms.", "The formation energy is relative to fcc Rh and ferromagnetic fcc Co (lower in r²SCAN than its usual form).", "r²SCAN puts the magnetic metals Cr, Fe and Co too low in energy beside many of their compounds, so one that has been made can seem unstable, most of all where that element is among its competing phases. In our tests, the formation energies of CoSb, Co₂P, Zr₂Co, HfCo₂, FeGe, FeSi and Cr₃Si lay about 0.1 to 0.2 eV per atom above measured ones, but those of Pt's alloys with Cr or Fe (CrPt₃, FePt, FePt₃ and Fe₃Pt) lay about as far below."], "structure": {"cell": {"a": 3.698}, "sites": [[{"Co": 0.492, "Rh": 0.508}, "4a", 0, 0, 0]], "relaxed_in": "r²SCAN", "starting_structure": "one between the relaxed Co and Rh, both begun in the structure of Co, which is a measured one from the Crystallography Open Database"}, "values": {"mixing_energy_meV_per_atom": 43.5, "interaction_parameter_eV_per_shared_site": 0.174, "formation_energy_eV_per_atom": 0.044, "net_spin_moment_μB_per_atom": 1.37, "mean_sizes_of_spin_moments_in_atomic_spheres_μB": {"Rh": 0.73, "Co": 2.16}, "density_g_per_cm3": 10.67, "volume_Å3_per_atom": 12.65, "volume_above_vegards_law_percent": 3.3, "mean_nearest_neighbour_distances_Å": {"Co–Co": 2.58, "Co–Rh": 2.61, "Rh–Rh": 2.66}}, "ground_state": {"method": "r²SCAN", "program": "dft", "energy_above_hull_meV_per_atom": 70}, "notes_on_the_results": {"notes": ["Among measured and predicted phases the hull is of Co7Rh6 (R-3m) and Rh in its lowest form, and lies 26 meV per atom below the end members in this structure, from which the mixing energy is taken.", "The mixing energy takes the end members on the cell's own k-points, and would be 43.6 meV per atom with them on their usual meshes. In our tests on small cells of metals, the k-points left errors of up to 4 meV per atom in the mixing energy.", "The structure is the supercell's average, in Co's symmetry, and the atoms lie up to 0.13 Å from its sites. A learned potential took the relaxation's first steps, and DFT finished it."]}, "run_times": {"this_property": ["r²SCAN single point, 18 runs: from 1 s (1 atom, 16×16×16 k-mesh, light settings) to 95 s (1 atom, 9,072 k-points, spin-polarised) on 4 vCPUs, summing to 3.5 min.", "r²SCAN single point (63 atoms, 144 k-points, spin-polarised): 3.3 h on 32 vCPUs (AMD EPYC).", "r²SCAN relaxation, 7 runs: from 7 s (1 atom, 19×19×19 k-mesh, 4 steps) to 49 s (2 atoms, 4,000 k-points, spin-polarised, 8 steps) on 4 vCPUs, summing to 2.7 min.", "r²SCAN relaxation, 3 runs (spin-polarised, 5 steps): from 19 s (2 atoms, 10,976 k-points) to 6.1 h (63 atoms, 4×4×4 k-mesh) on 16 vCPUs (AMD EPYC), summing to 6.1 h.", "r²SCAN single point with band energies, 2 runs (1 atom): 3 s (15×15×15 k-mesh, bands at 413 k-points) and 11 s (27×27×27 k-mesh, bands at 515 k-points, spin-polarised) on 4 vCPUs.", "The learned potential PET-MAD, first guess at the structure, which DFT may not use (1 atom): 6 s on 4 vCPUs (AMD EPYC).", "The learned potential PET-OMat, relaxations of the shaken end members, with the choice of their supercell (63 atoms): 27 s on 4 vCPUs (AMD EPYC).", "icet and the learned potential PET-OMat, search for a special quasirandom structure, and its relaxation to start DFT from (63 atoms): 54 s on 4 vCPUs (AMD EPYC).", "Together these used 203 vCPU-hours.", "Its runs, timed or not, include those on its pure end members."]}}